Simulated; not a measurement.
{"formula": "InVO4", "space_group": "P2/c", "property": "infrared spectrum", "method": {"name": "r²SCAN, from the harmonic vibrations at Γ and the Born charges", "program": "dft", "known_error": "In our tests of r²SCAN on 200 measured infrared and Raman lines of 41 crystals, half of the frequencies were within 1.6% and nine in ten within 7%, soft ones worst, but no intensity was compared with a measurement."}, "notes": ["By symmetry, the optical modes are 8Ag + 10Bg, seen in Raman spectra alone; and 7Au + 8Bu, seen in infrared spectra alone.", "The lines are at their harmonic, transverse frequencies. Stability away from Γ wasn't calculated. Only some are described one by one, mostly the strongest. Intensities are areas, averaged over directions and for a mole of the formula as it's written. A relative one has the largest as 100, and is null where symmetry forbids the line. Brackets give the direction of the field that is absorbed. Only the main shares of the kinetic energy are given. A line with no motion named may still stretch bonds.", "The remaining notes are on the crystal's structure and ground state.", "A real form can lie above another if it is made at high pressure or temperature. DFT can also misrank two forms, as r²SCAN puts rutile above anatase, and hcp Co above bcc.", "The gap in r²SCAN is typically 20 to 30% too narrow, by our tests."], "structure": {"cell": {"a": 4.737, "b": 5.631, "c": 4.942, "beta": 92.14}, "sites": [["In", "2e", 0, 0.2005, 0.25], ["V", "2f", 0.5, 0.681, 0.25], ["O", "4g", 0.2515, 0.1235, 0.6111], ["O", "4g", 0.2897, 0.4033, 0.0441]], "relaxed_in": "r²SCAN", "starting_structure": "a calculated one from the Materials Project"}, "values": {"infrared_active_lines": 15, "strongest_line_cm-1": 670, "its_intensity_km_per_mol": 2040, "total_intensity_km_per_mol": 8389, "highest_polar_longitudinal_frequency_cm-1": 864, "lines": [{"frequency_cm-1": 93, "symmetry": "Bu (⊥ b)", "relative_intensity": 18, "raman_active": false, "kinetic_energy": "O 69%, In 27%"}, {"frequency_cm-1": 279, "symmetry": "Bu (⊥ b)", "relative_intensity": 19, "raman_active": false, "kinetic_energy": "V 56%, O 35%"}, {"frequency_cm-1": 310, "symmetry": "Bu (⊥ b)", "relative_intensity": 29, "raman_active": false, "kinetic_energy": "O 86%"}, {"frequency_cm-1": 451, "symmetry": "Au (∥ b)", "relative_intensity": 22, "raman_active": false, "kinetic_energy": "O 86%"}, {"frequency_cm-1": 480, "symmetry": "Bu (⊥ b)", "relative_intensity": 30, "raman_active": false, "kinetic_energy": "O 91%", "motion": "stretches V–O"}, {"frequency_cm-1": 509, "symmetry": "Bu (⊥ b)", "relative_intensity": 75, "raman_active": false, "kinetic_energy": "O 87%"}, {"frequency_cm-1": 525, "symmetry": "Au (∥ b)", "relative_intensity": 37, "raman_active": false, "kinetic_energy": "O 83%, V 16%"}, {"frequency_cm-1": 589, "symmetry": "Au (∥ b)", "relative_intensity": 20, "raman_active": false, "kinetic_energy": "O 95%", "motion": "stretches V–O"}, {"frequency_cm-1": 670, "symmetry": "Bu (⊥ b)", "relative_intensity": 100, "raman_active": false, "kinetic_energy": "O 64%, V 36%", "motion": "stretches V–O"}, {"frequency_cm-1": 827, "symmetry": "Ag", "relative_intensity": null, "raman_active": true, "kinetic_energy": "O 92%", "motion": "stretches V–O"}], "all_absorbing_lines_cm-1": [93, 168, 204, 279, 301, 310, 366, 381, 451, 480, 509, 525, 589, 670, 756], "their_relative_intensities": [18, 13, 15, 19, 2, 29, 12, 6, 22, 30, 75, 37, 20, 100, 13]}, "ground_state": {"method": "r²SCAN", "program": "dft", "energy_above_hull_meV_per_atom": 57, "magnetic_order": "none"}, "notes_on_the_results": {"notes": ["The Born charges, as means over directions and each element's atoms, are 4.21 for In, 5.76 for V and −2.49 for O.", "The remaining notes are on the crystal's structure and ground state.", "The crystal lies 57 meV per atom above another structure of this formula, a measured one (COD 2106117) in space group Cmcm."]}, "run_times": {"this_property": ["r²SCAN DFPT Γ-point phonons, permittivity and Born charges with their ground state (12 atoms, 108 k-points, 144-point k-mesh for the field's response in a reduced basis): 3.7 min on 16 vCPUs (AMD EPYC)."]}}